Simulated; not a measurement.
{"formula": "AgRuO4", "space_group": "I4_1/a", "property": "a calculation that gave no result", "of": {"calculation": "the phonons' Boltzmann equation", "settings": {"functional": "r2SCAN", "temperature": 300, "grain": 100}}, "method": {"name": "the phonons' Boltzmann equation, for the crystal as relaxed in r²SCAN", "program": "dft"}, "notes": ["The remaining notes are on the crystal's structure and ground state.", "Without a U, r²SCAN can turn an insulating oxide or halide with moments into a metal.", "r²SCAN can give a metal moments that are too large, or that the real one lacks, and can choose the wrong order."], "caution": "The crystal's structure or ground state is in some doubt; see the notes after the results.", "structure": {"origin_choice": 2, "cell": {"a": 5.134, "c": 11.762}, "sites": [["Ag", "4a", 0, 0.25, 0.125], ["Ru", "4b", 0, 0.25, 0.625], ["O", "16f", 0.1514, 0.0077, 0.7047]], "relaxed_in": "r²SCAN", "starting_structure": "a calculated one from the Materials Project"}, "ground_state": {"method": "r²SCAN", "program": "dft", "energy_above_hull_meV_per_atom": 15, "magnetic_order": "antiferromagnetic"}, "notes_on_the_results": {"notes": ["The conductivity isn't settled, since in 2 of the first 2 pairs of displaced supercells the electrons settled with other magnetic moments than the crystal's at rest. The supercells have other k-points and another smearing than the ground state, which can change a metal's moments too.", "The remaining notes are on the crystal's structure and ground state.", "In its magnetic order, a distortion strains the crystal by up to 0.3%, which is averaged out in the structure that is given."]}, "run_times": {"this_calculation": ["Drawing of randomly displaced supercells: 2 s on 4 vCPUs (AMD EPYC).", "r²SCAN single point, 4 runs (spin-polarised): from 71 s (72 atoms, 24 k-points) to 2.9 min (120 atoms, 12 k-points) on 16 vCPUs (AMD EPYC), summing to 8.7 min.", "Together these used 2.3 vCPU-hours."]}}